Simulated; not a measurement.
{"material": "amorphous SiO₂/largely crystalline HfO₂ with an oxide layer of 75% Al and 25% Ti", "family": "dipole layers between amorphous silica and largely crystalline hafnia", "design": {"dopant": "Al", "codopant": "Ti", "share": 25}, "added_cations_1e14_per_cm2": {"Al": 5.44, "Ti": 1.81}, "method": "Learned potentials made this structure. NEP89 quenched the two films, and PET-MAD relaxed them, and then, with every mass set to 25 u, melted the middle of the stack at 5000 K, held it at 3200 K for 4.5 ps, cooled it to 1400 K in 9 ps and then to 100 K, and relaxed it. r²SCAN at 500 eV (PAW, Γ point, dipole correction) then relaxed it for up to 12 steps, towards 0.12 eV/Å. Atoms tagged 0 stayed where the potentials put them, and those tagged 2 moved as one body. The undoped stacks' and crystalline oxides' values were calculated beforehand in the DFT code, with the same PAW files. A threshold shift is the vacuum step of a blank, which is the same stack with a layer of HfO₂, less this stack's.", "check_against_measurements": "This method missed its check: for six elements, differences between mean shifts were 0.32 V off, where 0.25 was allowed and predicting no change gives 0.44. That supports a large change's direction, and not its size. The other quantities are unchecked. Measured with Al alone, in other stacks: +40 mV for each 10¹⁴/cm² (Suarez-Segovia et al., IEEE Electron Device Letters), and +0.12 V for 0.56 nm of its oxide (Zheng et al., IEEE Transactions on Electron Devices, 2022). Measured with Ti alone, in other stacks: about +0.25 V for 1 nm of its oxide (Maeng et al., Applied Physics Letters 96, 082905, 2010).", "limits": "There is no silicon channel, gate metal or fixed charge, and the layer was put at the interface by hand. The potentials have no explicit long-range electrostatics. PET-MAD's energies favour large dipoles more than r²SCAN's do, so it probably exaggerates differences between layers. The slab's free faces can set its gap. The melt's height is fixed by an assumed volume for each oxide, which the added thickness mostly repeats.", "note": "This is one small glass. Its step scatters from glass to glass by 0.6 to 1.2 V, depending on the layer, so only the mean of many is a prediction. A state's shares are as the DFT code divides it among the atoms, and another division would give other shares.", "zero_of_the_shifts": "The blank only adds HfO₂ to HfO₂, which should shift nothing, yet its vacuum step lies 0.26 ± 0.05 V from that of the stack with no layer, for an unknown cause. So the zero of these shifts is unsure by about that much, and those from the blank were mostly more negative than the measured ones.", "threshold_shift_of_all_cells_V": {"mean": 0.167, "standard_error": 0.069, "cells": 128, "mean_from_the_stack_with_no_layer": 0.431}, "r2SCAN": {"vacuum_step_hafnia_less_silica_eV": -1.637, "slab_gap_eV": 3.233, "highest_filled_state_shares": {"O": 0.95, "Si": 0.02, "Hf": 0.02, "Al": 0.01, "Ti": 0.0}, "lowest_empty_state_shares": {"O": 0.19, "Si": 0.0, "Hf": 0.04, "Al": 0.0, "Ti": 0.77}, "threshold_shift_V": -0.185, "largest_force_left_eV_per_angstrom": 0.081, "dopants": {"Al": {"effective_coordination_number": 4.17, "oxygen_bond_angstrom": 1.796, "share_of_its_oxygens_on_Si": 0.38, "share_of_its_oxygens_on_Hf": 0.62}, "Ti": {"effective_coordination_number": 5.6, "oxygen_bond_angstrom": 1.95, "share_of_its_oxygens_on_Si": 0.1, "share_of_its_oxygens_on_Hf": 0.8}}, "Si_O_Si_bridges": 43, "oxygens_on_one_Si": 10, "O_O_bonds": 0}, "structure_from_the_learned_potentials": {"cell_angstrom": [10.5, 10.5, 28.0], "elements": "O O Si O O O O O O Si Si Si Si O O Si O Si O O O Si Si O O Si O O Si O O O O Si O Si Si O O Si O O O O O O O O Si O O O Si O O O O Si Si Si Si O Si Si O O O O O Si O O Hf O O Hf O Hf Hf O O O Hf Hf O O Hf O Hf O Hf O O O Hf O Hf O O O O O Hf O O O O O O O O O O O O O O O O Hf O O Hf Hf O O O Hf O O Hf Hf O O O Hf O O Hf Hf O Hf Hf Hf O Al O O Al Al Al O O Al O O Ti O Al Ti O O O O O", "tags": "110010010100100011101110111010101001111001101001011001010110000100111010212121212121211122222212111112212222111211112111111211222211222212212122111111111111111111111", "positions_angstrom": [[0.274, 2.83, 12.372], [4.225, 8.61, 9.654], [0.344, 5.976, 5.947], [9.718, 9.804, 5.136], [4.133, 1.544, 8.83], [4.152, 6.838, 7.634], [7.251, 0.693, 5.02], [9.882, 4.624, 10.534], [0.529, 8.757, 7.255], [6.776, 9.949, 11.117], [0.458, 9.596, 8.627], [3.5, 6.407, 6.207], [7.855, 5.737, 13.137], [6.832, 5.11, 6.498], [0.654, 3.058, 7.679], [5.507, 4.121, 6.366], [6.697, 10.249, 9.524], [9.459, 8.694, 10.925], [8.02, 5.652, 8.917], [6.113, 8.684, 7.64], [1.708, 2.283, 9.961], [5.078, 2.827, 9.263], [8.765, 5.784, 10.383], [4.323, 5.068, 5.75], [3.079, 7.772, 15.978], [2.411, 9.724, 13.342], [7.249, 4.54, 14.208], [5.189, 3.599, 7.874], [0.489, 2.073, 8.955], [5.562, 2.706, 5.494], [9.436, 5.662, 13.309], [8.28, 10.356, 7.224], [7.316, 0.836, 11.741], [6.818, 10.139, 7.907], [4.544, 0.043, 5.104], [3.205, 1.8, 10.148], [5.964, 3.464, 14.329], [5.765, 9.393, 12.246], [9.607, 9.371, 9.461], [5.759, 1.071, 5.657], [3.595, 9.379, 7.254], [7.585, 5.659, 11.513], [6.466, 2.693, 10.098], [9.48, 6.137, 6.877], [3.34, 0.388, 10.898], [8.721, 3.647, 7.228], [3.735, 7.748, 5.245], [1.694, 9.184, 9.602], [0.486, 8.895, 5.62], [9.704, 2.171, 9.929], [9.662, 7.116, 10.638], [1.92, 6.02, 6.425], [4.563, 8.34, 8.058], [8.281, 3.146, 11.962], [1.916, 9.595, 5.176], [10.254, 9.519, 12.035], [0.292, 7.362, 5.051], [3.023, 9.33, 10.52], [6.913, 2.385, 11.645], [8.717, 0.44, 5.752], [3.476, 9.358, 5.626], [0.119, 4.393, 5.469], [10.071, 3.192, 6.463], [9.721, 3.175, 11.23], [9.642, 1.796, 5.75], [0.574, 0.648, 8.251], [1.143, 9.017, 14.181], [2.734, 8.798, 12.035], [5.888, 2.749, 12.869], [8.234, 5.179, 7.365], [7.892, 8.779, 11.366], [5.866, 0.78, 7.254], [6.618, 5.804, 21.453], [5.039, 7.962, 17.333], [4.87, 6.917, 21.162], [6.606, 6.679, 17.742], [6.617, 4.43, 22.925], [4.744, 4.037, 18.863], [1.371, 3.14, 22.553], [6.647, 8.193, 19.239], [3.12, 4.431, 22.924], [6.512, 0.328, 19.213], [8.37, 8.39, 22.549], [0.978, 2.28, 14.13], [1.372, 9.645, 20.966], [4.713, 2.515, 17.438], [8.298, 4.147, 18.821], [0.91, 2.414, 17.843], [3.118, 5.804, 21.451], [3.119, 9.68, 22.925], [10.12, 0.557, 21.449], [10.119, 4.433, 22.926], [3.12, 1.99, 22.98], [6.62, 7.24, 22.978], [1.359, 9.056, 18.979], [1.371, 4.394, 20.969], [0.973, 8.025, 15.994], [10.046, 8.228, 19.309], [6.286, 9.082, 15.151], [10.207, 0.88, 14.902], [4.571, 4.048, 14.809], [8.368, 4.395, 20.97], [8.37, 3.14, 22.553], [1.442, 7.314, 17.851], [10.12, 1.992, 22.977], [3.119, 7.239, 22.976], [4.87, 1.668, 21.163], [10.12, 7.243, 22.977], [10.119, 4.959, 19.143], [9.925, 0.293, 19.08], [6.756, 2.606, 15.546], [8.368, 9.644, 20.965], [7.972, 0.103, 17.033], [7.978, 7.942, 17.099], [3.1, 5.534, 19.326], [3.208, 0.252, 19.324], [8.369, 6.919, 21.161], [4.677, 0.002, 17.078], [6.771, 5.505, 19.36], [6.55, 1.601, 17.549], [3.28, 8.176, 19.084], [8.582, 2.569, 17.404], [10.112, 0.893, 17.121], [6.619, 0.554, 21.452], [8.506, 9.321, 14.145], [2.482, 2.259, 15.686], [10.119, 9.683, 22.919], [1.371, 8.39, 22.549], [4.869, 9.642, 20.968], [1.371, 1.671, 21.162], [8.441, 9.205, 18.848], [2.871, 1.506, 17.657], [4.87, 4.392, 20.967], [6.62, 1.99, 22.978], [6.62, 9.681, 22.924], [4.87, 8.388, 22.551], [6.58, 2.996, 19.016], [8.369, 1.671, 21.161], [3.119, 0.554, 21.453], [1.48, 4.269, 18.686], [1.369, 6.92, 21.16], [4.932, 9.398, 18.913], [10.118, 5.805, 21.453], [4.87, 3.139, 22.551], [9.839, 3.593, 15.142], [8.133, 9.205, 15.883], [2.428, 4.883, 16.958], [1.541, 10.339, 17.344], [0.076, 5.078, 14.471], [10.118, 9.939, 13.731], [2.949, 4.001, 15.47], [1.836, 0.722, 13.188], [3.008, 2.974, 19.14], [6.904, 8.69, 13.433], [7.818, 5.022, 17.027], [4.042, 3.168, 10.536], [4.564, 9.13, 15.772], [1.674, 4.303, 14.267], [8.233, 3.697, 15.827], [3.33, 6.8, 17.683], [7.043, 6.999, 13.665], [3.681, 9.765, 14.352], [0.167, 6.419, 15.534], [9.946, 9.308, 16.482], [4.885, 5.525, 17.49]]}, "structure_after_r2SCAN": {"cell_angstrom": [10.5, 10.5, 28.0], "elements": "O O Si O O O O O O Si Si Si Si O O Si O Si O O O Si Si O O Si O O Si O O O O Si O Si Si O O Si O O O O O O O O Si O O O Si O O O O Si Si Si Si O Si Si O O O O O Si O O Hf O O Hf O Hf Hf O O O Hf Hf O O Hf O Hf O Hf O O O Hf O Hf O O O O O Hf O O O O O O O O O O O O O O O O Hf O O Hf Hf O O O Hf O O Hf Hf O O O Hf O O Hf Hf O Hf Hf Hf O Al O O Al Al Al O O Al O O Ti O Al Ti O O O O O", "tags": "110010010100100011101110111010101001111001101001011001010110000100111010212121212121211122222212111112212222111211112111111211222211222212212122111111111111111111111", "positions_angstrom": [[0.219, 2.747, 12.301], [4.236, 8.599, 9.644], [0.344, 5.976, 5.947], [9.718, 9.804, 5.136], [4.057, 1.531, 8.764], [4.152, 6.838, 7.634], [7.251, 0.693, 5.02], [9.839, 4.558, 10.461], [0.529, 8.757, 7.255], [6.755, 9.879, 11.082], [0.458, 9.596, 8.627], [3.5, 6.407, 6.207], [7.817, 5.585, 13.045], [6.832, 5.11, 6.498], [0.654, 3.058, 7.679], [5.507, 4.121, 6.366], [6.68, 10.235, 9.515], [9.433, 8.626, 10.86], [7.984, 5.656, 8.893], [6.113, 8.684, 7.64], [1.68, 2.277, 9.971], [5.051, 2.769, 9.217], [8.732, 5.729, 10.343], [4.323, 5.068, 5.75], [3.061, 7.511, 15.792], [2.379, 9.606, 13.259], [7.211, 4.382, 14.098], [5.189, 3.599, 7.874], [0.478, 2.068, 8.943], [5.562, 2.706, 5.494], [9.398, 5.466, 13.16], [8.28, 10.356, 7.224], [7.326, 0.738, 11.735], [6.818, 10.139, 7.907], [4.544, 0.043, 5.104], [3.176, 1.781, 10.117], [5.935, 3.302, 14.214], [5.731, 9.29, 12.174], [9.583, 9.316, 9.41], [5.759, 1.071, 5.657], [3.595, 9.379, 7.254], [7.522, 5.568, 11.429], [6.448, 2.551, 10.016], [9.48, 6.137, 6.877], [3.34, 0.369, 10.871], [8.721, 3.647, 7.228], [3.735, 7.748, 5.245], [1.691, 9.172, 9.584], [0.486, 8.895, 5.62], [9.664, 2.114, 9.876], [9.637, 7.049, 10.609], [1.92, 6.02, 6.425], [4.563, 8.34, 8.058], [8.226, 3.078, 11.887], [1.916, 9.595, 5.176], [10.245, 9.452, 11.946], [0.292, 7.362, 5.051], [3.027, 9.314, 10.48], [6.889, 2.272, 11.563], [8.717, 0.44, 5.752], [3.476, 9.358, 5.626], [0.119, 4.393, 5.469], [10.071, 3.192, 6.463], [9.67, 3.117, 11.168], [9.642, 1.796, 5.75], [0.574, 0.648, 8.251], [1.118, 8.868, 14.061], [2.737, 8.706, 11.956], [5.826, 2.619, 12.749], [8.234, 5.179, 7.365], [7.865, 8.697, 11.325], [5.866, 0.78, 7.254], [6.595, 5.461, 21.272], [5.026, 7.685, 17.139], [4.846, 6.574, 20.981], [6.587, 6.395, 17.567], [6.594, 4.088, 22.744], [4.729, 3.747, 18.682], [1.348, 2.797, 22.372], [6.629, 7.877, 19.07], [3.097, 4.088, 22.742], [6.483, 0.024, 19.038], [8.346, 8.047, 22.368], [0.94, 2.135, 14.028], [1.349, 9.302, 20.785], [4.702, 2.232, 17.26], [8.28, 3.863, 18.654], [0.884, 2.142, 17.668], [3.095, 5.461, 21.269], [3.096, 9.338, 22.744], [10.096, 0.214, 21.268], [10.096, 4.09, 22.744], [3.096, 1.647, 22.798], [6.596, 6.897, 22.796], [1.336, 8.778, 18.796], [1.348, 4.052, 20.788], [0.962, 7.814, 15.831], [10.03, 7.92, 19.121], [6.277, 8.906, 15.015], [10.187, 0.71, 14.813], [4.558, 3.905, 14.704], [8.344, 4.052, 20.789], [8.346, 2.797, 22.371], [1.42, 7.059, 17.659], [10.096, 1.649, 22.796], [3.095, 6.896, 22.794], [4.846, 1.326, 20.981], [10.096, 6.9, 22.796], [10.098, 4.667, 18.991], [9.926, -0.017, 18.936], [6.737, 2.401, 15.385], [8.344, 9.302, 20.784], [7.954, -0.153, 16.884], [7.943, 7.674, 16.914], [3.08, 5.232, 19.153], [3.18, -0.057, 19.143], [8.346, 6.576, 20.98], [4.65, -0.275, 16.928], [6.745, 5.198, 19.181], [6.53, 1.33, 17.384], [3.27, 7.87, 18.903], [8.575, 2.31, 17.23], [10.082, 0.635, 16.978], [6.596, 0.211, 21.271], [8.497, 9.164, 14.016], [2.475, 2.08, 15.541], [10.095, 9.34, 22.737], [1.347, 8.047, 22.368], [4.846, 9.299, 20.787], [1.348, 1.328, 20.981], [8.432, 8.895, 18.672], [2.856, 1.228, 17.47], [4.847, 4.05, 20.786], [6.597, 1.647, 22.797], [6.597, 9.338, 22.743], [4.847, 8.045, 22.37], [6.571, 2.699, 18.845], [8.346, 1.328, 20.98], [3.096, 0.211, 21.272], [1.46, 3.989, 18.518], [1.346, 6.577, 20.979], [4.92, 9.096, 18.737], [10.095, 5.462, 21.272], [4.847, 2.796, 22.37], [9.824, 3.411, 14.996], [8.106, 8.959, 15.731], [2.394, 4.665, 16.803], [1.53, 10.056, 17.154], [0.055, 4.889, 14.3], [10.1, 9.802, 13.64], [2.936, 3.813, 15.325], [1.787, 0.589, 13.088], [2.99, 2.684, 18.942], [6.913, 8.545, 13.292], [7.807, 4.765, 16.872], [4.047, 3.124, 10.506], [4.552, 8.881, 15.615], [1.668, 4.139, 14.13], [8.217, 3.467, 15.672], [3.304, 6.534, 17.492], [7.049, 6.861, 13.599], [3.645, 9.63, 14.266], [0.132, 6.24, 15.337], [9.91, 9.06, 16.331], [4.868, 5.25, 17.328]]}, "run_times": ["melt and quench of 2 cells with the learned potential PET-MAD, 64 runs (165 atoms): 2,324 to 6,083 s each on 4 vCPUs (AMD EPYC, Intel Xeon).", "r²SCAN relaxation, 128 runs (165 atoms): 109 to 715 s each on 16 vCPUs (AMD EPYC, Intel Xeon).", "HSE06 single point, 4 runs (165 atoms): 461 to 932 s each on 16 vCPUs (AMD EPYC, Intel Xeon)."]}